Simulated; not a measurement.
{"formula": "AlTi4N3", "space_group": "P6_3/mmc", "property": "the elastic constants, and the bulk, shear and Young's moduli", "method": {"name": "small strains, starting from the crystal as relaxed in rVV10", "program": "VASP 6.6.1", "run_in": "rVV10", "as_run": ["VASP strained the relaxed crystal, in rVV10."], "in_general": "The cell is strained slightly along each independent direction, its atoms are relaxed, and the elastic constants are read from the stresses, in the ground state's own method and magnetic order. The moduli are Hill's means for a dense polycrystal at 0 K. They say how a perfect crystal gives at first, and nothing of when it yields or breaks. Our DFT code, VASP or ABINIT gives the forces and stresses, and our own scripts fit the constants to them. Outside our DFT code they also relax the atoms, and they correct VASP's stress for its cutoff."}, "notes": ["VASP strained the relaxed crystal, in rVV10."], "structure": {"cell": {"a": 3.008, "c": 23.541}, "sites": [["Al", "2c", "1/3", "2/3", 0.25], ["Ti", "4e", 0, 0, 0.155], ["Ti", "4f", "1/3", "2/3", 0.054], ["N", "2a", 0, 0, 0], ["N", "4f", "1/3", "2/3", 0.6058]], "relaxed_in": "rVV10", "starting_structure": "a measured one from the Crystallography Open Database"}, "values": {"bulk_modulus_in_GPa": 196, "shear_modulus_in_GPa": 148, "Young's_modulus_in_GPa": 354}, "notes_on_the_results": {"notes": ["Elastic constants in GPa (atoms relaxed under strains of about 2%, x along a and y in the plane of a and b): C₁₁ = 395, C₁₂ = 101, C₁₃ = 103, C₃₃ = 362, C₄₄ = 156.", "A polycrystal, by Hill's mean: bulk modulus 196 GPa, shear modulus 148 GPa, Young's modulus 354 GPa, Poisson's ratio 0.20."]}, "run_times": {"this_calculation": ["The learned potential PET-OMat, finite-difference Hessian to precondition DFT's relaxation, 4 runs (16 atoms): 8 to 9 s each on 4 vCPUs (Intel Xeon), summing to 35 s.", "VASP, rVV10 relaxation in a fixed cell for the elastic constants, 4 runs (16 atoms, 1,083 k-points): from 9.7 min (3 steps) to 40 min (4 steps) on 32 vCPUs, summing to 82 min.", "Together these used 44 vCPU-hours."]}}